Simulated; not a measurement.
{"formula": "La3Ru2Pd2Ge4", "space_group": "Immm", "property": "electric field gradients and quadrupole couplings", "method": {"name": "r²SCAN", "program": "our DFT code", "known_error": "In our tests on 74 crystals, 83 quadrupole couplings of various elements lay typically 10% from the measured ones, and within 25% four times in five, though small ones can be far off."}, "notes": ["The gradients are for atoms at rest. Vzz is the tensor's principal value of largest size. A coupling is the size of eQVzz/h, for the isotope's tabulated quadrupole moment Q (Stone, IAEA, INDC(NDS)-0833, 2021). A site's number counts its element's sites in the structure's order.", "The gradient at Pd is what is left of large parts that cancel. In our repeats of gradients over 0.3 × 10²¹ V/m² that passed our other checks, our DFT code's and VASP's sizes differed by over a quarter at 3 of 36 sites of Pd and 12 of 55 of Pt."], "caution": "Some of these results are doubtful; see the notes after them.", "structure": {"cell": {"a": 4.284, "b": 4.37, "c": 24.738}, "sites": [["La", "2a", 0, 0, 0], ["La", "4j", 0.5, 0, 0.3476], ["Ru", "4i", 0, 0, 0.2499], ["Pd", "4j", 0.5, 0, 0.0997], ["Ge", "4i", 0, 0, 0.4497], ["Ge", "4j", 0.5, 0, 0.2025]], "relaxed_in": "r²SCAN", "starting_structure": "a calculated one from the Open Quantum Materials Database"}, "values": {"sites": {"La1": {"Vzz_1e21_V_per_m2": -3.82, "asymmetry": 0.93, "Vzz_axis": "along a", "isotope": "139La", "quadrupole_coupling_size_MHz": 19.0, "highest_NQR_line_MHz": 3.7}, "La2": {"Vzz_1e21_V_per_m2": 6.5, "asymmetry": 0.75, "Vzz_axis": "along b", "isotope": "139La", "quadrupole_coupling_size_MHz": 32.4, "highest_NQR_line_MHz": 6.52}, "Ru": {"Vzz_1e21_V_per_m2": 8.66, "asymmetry": 0.11, "isotope": "101Ru", "quadrupole_coupling_size_MHz": 96.4, "highest_NQR_line_MHz": 28.8}, "Pd": {"Vzz_1e21_V_per_m2": 16.2, "asymmetry": 0.1, "isotope": "105Pd", "quadrupole_coupling_size_MHz": 258, "highest_NQR_line_MHz": 77.4}, "Ge1": {"Vzz_1e21_V_per_m2": 4.74, "asymmetry": 0.58, "isotope": "73Ge", "quadrupole_coupling_size_MHz": 22.5, "highest_NQR_line_MHz": 3.64}, "Ge2": {"Vzz_1e21_V_per_m2": 1.03, "asymmetry": 0.42, "isotope": "73Ge", "quadrupole_coupling_size_MHz": 4.87, "highest_NQR_line_MHz": 0.801}}}, "ground_state": {"method": "r²SCAN", "program": "our DFT code", "energy_above_hull_meV_per_atom": 0, "magnetic_order": "none"}, "notes_on_the_results": {"notes": ["At Ru, Pd, Ge1 and Ge2, a coarser mesh of k-points may change the gradient by up to a quarter, or by 0.04 × 10²¹ V/m² where it is small.", "Where the asymmetry is near 1, Vzz's sign and axis say little."]}, "run_times": {"this_property": ["Our DFT code, r²SCAN single point with electric field gradients (11 atoms, 880 k-points): 29 s on 16 vCPUs (AMD EPYC).", "Our DFT code, r²SCAN single point with electric field gradients (11 atoms, 400 k-points): 45 s on 4 vCPUs (AMD EPYC).", "Together these used 11 vCPU-minutes."]}}